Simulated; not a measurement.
{"formula": "FrNiTiOF5", "space_group": "Imma", "property": "band gap", "method": {"name": "HSE06, without phonons or spin–orbit coupling, but for the values that name the coupling", "program": "dft", "known_error": "In our tests on 44 magnetic insulators of 3d metals, HSE06 missed the measured gap, mostly an edge of absorption, by 0.7 eV on average, and was usually too wide."}, "notes": ["Whether the gap is direct is judged in the zone of the magnetic cell, which is twice as large as the crystal's primitive cell and folds its bands.", "Excitations within a partly filled d shell can absorb light far below this gap.", "That is with the moments along c, and is only an estimate, since a magnet's band edges may be other states in the two methods.", "The remaining notes are on the crystal's structure and ground state.", "Nearly all the compounds of Fr from which the hull is built are copies of like elements' compounds, so a missing competing phase is likelier than usual.", "r²SCAN+U can choose the wrong magnetic order, or give one to a crystal that really has none."], "values": {"band_gap_eV": 4.56, "gap_type": "indirect", "least_direct_gap_eV": 4.59, "band_gap_with_spin_orbit_eV": 4.53, "sizes_of_the_largest_moments_within_atomic_spheres_μB": {"Ni": 1.76}}, "structure": {"cell": {"a": 7.205, "b": 7.374, "c": 10.466}, "sites": [["Fr", "4e", 0, 0.25, 0.6201], ["Ni", "4a", 0, 0, 0], ["Ti", "4c", 0.25, 0.25, 0.25], ["O", "4e", 0, 0.25, 0.2945], ["F", "4e", 0, 0.25, 0.9294], ["F", "16j", 0.2042, 0.0634, 0.1237]], "relaxed_in": "r²SCAN+U (U = 2.4 eV on Ni and 1.4 eV on Ti)", "starting_structure": "a guess, made by putting other elements into another crystal's structure, with its cell estimated from like compounds, by learned potentials and a fit to DFT's volumes"}, "ground_state": {"method": "r²SCAN+U", "program": "dft", "energy_above_hull_meV_per_atom": 14, "band_gap_eV": 3.61, "band_gap_with_spin_orbit_eV": 3.57, "magnetic_order": "antiferromagnetic"}, "notes_on_the_results": {"notes": ["The gap with spin–orbit coupling is HSE06's, less the 0.03 eV that the coupling takes from the gap in r²SCAN+U on this structure."]}, "run_times": {"this_property": ["HSE06 single point with band energies (36 atoms, 8 k-points, bands at 1 k-point, spin-polarised): 47 s on 32 vCPUs (Intel Xeon)."]}}